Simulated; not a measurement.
{"material": "amorphous SiO₂/largely crystalline HfO₂ with an oxide layer of Ce, at 3.6×10¹⁴ cations/cm²", "family": "thinner and thicker dipole layers between amorphous silica and largely crystalline hafnia", "design": {"dopant": "Ce", "codopant": null, "share": 50, "cations": 4}, "added_cations_1e14_per_cm2": {"Ce": 3.63}, "method": "Learned potentials made this structure. NEP89 quenched the two films, and PET-MAD relaxed them, and then, with every mass set to 25 u, melted the middle of the stack at 5000 K, held it at 3200 K for 4.5 ps, cooled it to 1400 K in 9 ps and then to 100 K, and relaxed it. r²SCAN at 500 eV (PAW, Γ point, dipole correction) then relaxed it for up to 12 steps, towards 0.12 eV/Å. Atoms tagged 0 stayed where the potentials put them, and those tagged 2 moved as one body. The undoped stacks' and crystalline oxides' values were calculated beforehand in the DFT code, with the same PAW files. A threshold shift is the vacuum step of a blank, which is the same stack with a layer of HfO₂, less this stack's. The blank's layer has as many cations as this one. What HSE06 adds to the blank is taken from a blank with eight. No cell was tested for whether bonds still join the silica to the hafnia.", "check_against_measurements": "At this dose the method failed its check. With La, Al and Y, mean shifts from the blank were 0.165 V off, where predicting no shift gives 0.166, though the three came out in the measured order. From the stack with no layer, which wasn't the check's zero, they were 0.05 V off. The measured values were interpolated or scaled from other doses, and the other elements and quantities are unchecked at this one. No measured shift was compared for Ce.", "limits": "There is no silicon channel, gate metal or fixed charge, and the layer was put at the interface by hand. The potentials have no explicit long-range electrostatics. PET-MAD's energies favour large dipoles more than r²SCAN's do, so it probably exaggerates differences between layers. The slab's free faces can set its gap. The melt's height is fixed by an assumed volume for each oxide, which the added thickness mostly repeats.", "note": "This is one small glass. Its step scatters from glass to glass by 0.6 to 1.2 V, depending on the layer, so only the mean of many is a prediction. A state's shares are as the DFT code divides it among the atoms, and another division would give other shares.", "zero_of_the_shifts": "The blank only adds HfO₂ to HfO₂, which should shift nothing, yet its vacuum step lies 0.21 ± 0.05 V from that of the stack with no layer, for an unknown cause. So the zero of these shifts is unsure by about that much, and those from the blank were mostly more negative than the measured ones.", "threshold_shift_of_all_cells_V": {"mean": -0.343, "standard_error": 0.061, "cells": 125, "mean_from_the_stack_with_no_layer": -0.133}, "r2SCAN": {"vacuum_step_hafnia_less_silica_eV": -1.082, "slab_gap_eV": 1.312, "highest_filled_state_shares": {"O": 0.94, "Si": 0.01, "Hf": 0.03, "Ce": 0.02}, "lowest_empty_state_shares": {"O": 0.04, "Si": 0.0, "Hf": 0.0, "Ce": 0.96}, "threshold_shift_V": -0.34, "largest_force_left_eV_per_angstrom": 0.117, "dopants": {"Ce": {"effective_coordination_number": 4.25, "oxygen_bond_angstrom": 2.2, "share_of_its_oxygens_on_Si": 0.47, "share_of_its_oxygens_on_Hf": 0.65}}, "Si_O_Si_bridges": 39, "oxygens_on_one_Si": 19, "O_O_bonds": 0}, "HSE06_on_that_structure": {"vacuum_step_hafnia_less_silica_eV": -1.153, "slab_gap_eV": 2.707}, "structure_from_the_learned_potentials": {"cell_angstrom": [10.5, 10.5, 28.0], "elements": "O Si Si Si O O O Si O O O O O O O Si O O Si Si O O Si O O Si O O Si O Si O Si O Si O O O Si O O O O O Si Si O O O Si O O O O Si O O Si O O O O O Si O Si O Si Si Si O O O O Hf O O O Hf Hf O Hf O Hf Hf O O Hf O O O O Hf O O O O Hf Hf O O O Hf O O Hf O O O O Hf O Hf Hf O O Hf Hf Hf O O O O O O O O O Hf O O Hf Hf Hf Hf O O O O Hf O O O O Ce O Ce O O Ce O O O O Ce O", "tags": "000101011001010100111011011100010111100000010000100101010111101011000101121212111112222212121112122222221121222112121211212212111121221211222111111111111111", "positions_angstrom": [[7.743, 0.365, 5.531], [9.655, 6.299, 8.15], [7.18, 1.645, 6.406], [9.27, 7.271, 12.802], [1.966, 5.513, 5.733], [2.48, 3.31, 9.665], [10.245, 7.582, 7.365], [1.786, 9.597, 10.256], [2.176, 5.606, 11.624], [6.762, 8.245, 5.337], [7.498, 1.3, 7.984], [0.588, 2.309, 10.97], [8.402, 5.485, 7.499], [4.02, 8.947, 14.085], [0.429, 5.288, 8.072], [1.29, 0.832, 14.681], [3.124, 0.401, 6.758], [3.268, 7.054, 7.496], [3.409, 9.244, 15.55], [4.791, 4.88, 13.01], [6.803, 7.142, 10.123], [9.973, 4.476, 5.78], [5.47, 6.699, 10.878], [2.406, 8.1, 16.088], [5.882, 6.712, 7.324], [1.587, 7.067, 12.054], [8.511, 8.307, 11.79], [7.557, 9.7, 9.928], [1.796, 0.036, 7.628], [5.55, 1.588, 6.207], [4.544, 6.226, 8.082], [0.209, 9.89, 10.553], [3.195, 3.532, 8.174], [9.165, 7.136, 9.471], [7.281, 0.587, 17.785], [5.853, 4.5, 14.192], [10.365, 0.764, 15.505], [1.057, 1.199, 8.522], [6.973, 10.341, 8.533], [4.412, 6.795, 5.197], [4.245, 4.676, 7.7], [9.366, 8.758, 5.345], [4.045, 2.17, 8.283], [5.577, 5.263, 11.636], [7.913, 9.271, 5.926], [8.308, 4.665, 6.102], [7.144, 5.593, 5.298], [2.264, 9.379, 8.673], [9.968, 2.758, 13.248], [2.872, 6.86, 5.918], [5.365, 10.351, 8.175], [4.448, 6.467, 9.656], [7.734, 9.245, 7.575], [2.17, 8.258, 11.095], [6.051, 6.814, 5.712], [2.531, 0.573, 10.567], [7.751, 3.126, 6.076], [8.078, 8.103, 10.238], [4.511, 9.306, 16.757], [3.74, 3.638, 12.989], [8.348, 6.109, 13.396], [1.903, 3.441, 7.162], [6.027, 7.374, 14.436], [0.908, 4.65, 6.639], [3.231, 2.447, 17.177], [4.765, 7.648, 13.502], [0.64, 10.018, 6.656], [0.274, 8.526, 6.165], [4.538, 0.976, 7.325], [1.709, 1.844, 9.897], [1.712, 7.989, 5.527], [10.421, 8.754, 16.606], [9.871, 8.118, 14.081], [2.249, 5.729, 20.981], [10.255, 2.404, 18.575], [10.222, 2.233, 20.775], [1.728, 2.41, 14.481], [2.25, 9.229, 20.984], [4.653, 2.126, 18.64], [8.992, 9.623, 15.281], [3.586, 0.345, 18.919], [10.14, 5.81, 18.689], [2.949, 4.574, 15.687], [3.715, 9.228, 22.382], [6.38, 0.485, 21.28], [7.495, 2.236, 20.982], [4.967, 5.734, 20.798], [6.38, 7.483, 21.28], [0.555, 0.516, 18.985], [5.01, 0.482, 22.754], [6.314, 3.811, 19.192], [7.826, 3.985, 22.798], [10.252, 9.167, 18.592], [8.971, 4.187, 18.486], [0.958, 4.084, 19.18], [7.492, 9.234, 20.985], [3.997, 6.217, 13.486], [3.715, 2.227, 22.382], [8.972, 2.233, 22.362], [10.264, 7.483, 22.729], [7.824, 0.486, 22.797], [10.221, 5.732, 20.775], [3.714, 5.728, 22.38], [4.967, 9.233, 20.799], [0.988, 7.607, 19.169], [10.181, 3.427, 15.122], [2.567, 7.477, 22.798], [8.465, 1.794, 17.77], [2.567, 3.978, 22.798], [5.011, 7.479, 22.755], [1.135, 0.478, 21.263], [3.43, 6.275, 18.013], [5.142, 5.526, 18.562], [1.135, 3.978, 21.26], [8.145, 7.64, 15.853], [2.567, 0.478, 22.803], [7.276, 3.618, 17.378], [8.972, 5.732, 22.362], [2.38, 4.439, 17.605], [8.323, 4.103, 15.66], [10.266, 3.98, 22.73], [5.842, 7.554, 19.002], [10.263, 0.483, 22.73], [5.011, 3.982, 22.756], [8.898, 7.375, 18.66], [4.968, 2.235, 20.799], [7.299, 10.051, 16.438], [8.33, 9.811, 18.481], [7.344, 8.033, 17.618], [6.879, 5.936, 17.243], [2.25, 2.227, 20.984], [0.852, 7.124, 15.343], [1.135, 7.479, 21.26], [8.971, 9.232, 22.362], [7.218, 5.923, 15.019], [7.494, 5.733, 20.983], [3.749, 3.959, 19.064], [0.492, 5.066, 14.416], [7.825, 7.483, 22.797], [6.38, 3.984, 21.281], [10.22, 9.233, 20.775], [1.78, 7.413, 13.607], [0.969, 0.151, 13.247], [6.271, 0.581, 19.116], [3.718, 8.87, 18.708], [0.72, 5.832, 17.02], [4.097, 3.004, 15.321], [8.492, 0.011, 13.585], [0.597, 3.058, 16.917], [9.769, 0.649, 12.084], [5.11, 7.886, 11.92], [10.487, 6.708, 11.901], [6.158, 1.812, 17.089], [5.306, 4.132, 16.897], [1.421, 3.876, 12.515], [2.617, 0.173, 15.392]]}, "structure_after_r2SCAN": {"cell_angstrom": [10.5, 10.5, 28.0], "elements": "O Si Si Si O O O Si O O O O O O O Si O O Si Si O O Si O O Si O O Si O Si O Si O Si O O O Si O O O O O Si Si O O O Si O O O O Si O O Si O O O O O Si O Si O Si Si Si O O O O Hf O O O Hf Hf O Hf O Hf Hf O O Hf O O O O Hf O O O O Hf Hf O O O Hf O O Hf O O O O Hf O Hf Hf O O Hf Hf Hf O O O O O O O O O Hf O O Hf Hf Hf Hf O O O O Hf O O O O Ce O Ce O O Ce O O O O Ce O", "tags": "000101011001010100111011011100010111100000010000100101010111101011000101121212111112222212121112122222221121222112121211212212111121221211222111111111111111", "positions_angstrom": [[7.743, 0.365, 5.531], [9.655, 6.299, 8.15], [7.18, 1.645, 6.406], [9.36, 7.297, 12.802], [1.966, 5.513, 5.733], [2.487, 3.321, 9.66], [10.245, 7.582, 7.365], [1.819, 9.618, 10.265], [2.28, 5.645, 11.692], [6.762, 8.245, 5.337], [7.498, 1.3, 7.984], [0.634, 2.342, 10.994], [8.402, 5.485, 7.499], [4.175, 8.973, 14.161], [0.429, 5.288, 8.072], [1.38, 0.841, 14.696], [3.124, 0.401, 6.758], [3.268, 7.054, 7.496], [3.504, 9.258, 15.599], [4.87, 4.918, 13.087], [6.807, 7.149, 10.139], [9.973, 4.476, 5.78], [5.468, 6.714, 10.886], [2.534, 8.089, 16.131], [5.882, 6.712, 7.324], [1.686, 7.117, 12.087], [8.522, 8.283, 11.807], [7.558, 9.694, 9.927], [1.796, 0.036, 7.628], [5.55, 1.588, 6.207], [4.544, 6.226, 8.082], [0.247, 9.907, 10.587], [3.195, 3.532, 8.174], [9.168, 7.13, 9.477], [7.414, 0.57, 17.822], [5.963, 4.524, 14.234], [10.454, 0.783, 15.518], [1.057, 1.199, 8.522], [6.973, 10.341, 8.533], [4.412, 6.795, 5.197], [4.245, 4.676, 7.7], [9.366, 8.758, 5.345], [4.045, 2.17, 8.283], [5.598, 5.3, 11.682], [7.913, 9.271, 5.926], [8.308, 4.665, 6.102], [7.144, 5.593, 5.298], [2.264, 9.379, 8.673], [10.08, 2.766, 13.299], [2.872, 6.86, 5.918], [5.365, 10.351, 8.175], [4.459, 6.459, 9.658], [7.734, 9.245, 7.575], [2.253, 8.306, 11.121], [6.051, 6.814, 5.712], [2.564, 0.6, 10.543], [7.751, 3.126, 6.076], [8.088, 8.102, 10.252], [4.597, 9.377, 16.812], [3.838, 3.662, 13.039], [8.514, 6.079, 13.417], [1.903, 3.441, 7.162], [6.232, 7.407, 14.353], [0.908, 4.65, 6.639], [3.367, 2.423, 17.216], [4.885, 7.674, 13.53], [0.64, 10.018, 6.656], [0.274, 8.526, 6.165], [4.538, 0.976, 7.325], [1.714, 1.857, 9.893], [1.712, 7.989, 5.527], [10.539, 8.768, 16.62], [9.957, 8.154, 14.078], [2.388, 5.729, 21.019], [10.39, 2.399, 18.614], [10.361, 2.234, 20.812], [1.832, 2.417, 14.521], [2.389, 9.23, 21.022], [4.805, 2.153, 18.677], [9.09, 9.626, 15.291], [3.716, 0.391, 19.016], [10.294, 5.806, 18.724], [3.089, 4.543, 15.701], [3.855, 9.228, 22.419], [6.519, 0.485, 21.317], [7.634, 2.236, 21.02], [5.106, 5.734, 20.835], [6.519, 7.483, 21.318], [0.683, 0.506, 19.012], [5.15, 0.482, 22.792], [6.458, 3.819, 19.225], [7.965, 3.985, 22.836], [10.383, 9.16, 18.625], [9.113, 4.193, 18.512], [1.103, 4.083, 19.207], [7.632, 9.235, 21.022], [4.104, 6.25, 13.612], [3.854, 2.228, 22.419], [9.111, 2.234, 22.4], [10.404, 7.484, 22.767], [7.963, 0.486, 22.835], [10.36, 5.733, 20.812], [3.853, 5.728, 22.417], [5.106, 9.234, 20.836], [1.119, 7.6, 19.198], [10.308, 3.432, 15.167], [2.706, 7.478, 22.836], [8.601, 1.783, 17.826], [2.707, 3.979, 22.835], [5.15, 7.48, 22.793], [1.275, 0.479, 21.3], [3.565, 6.241, 18.005], [5.265, 5.524, 18.588], [1.274, 3.978, 21.298], [8.296, 7.616, 15.883], [2.706, 0.478, 22.84], [7.424, 3.61, 17.418], [9.111, 5.732, 22.4], [2.522, 4.419, 17.616], [8.456, 4.118, 15.694], [10.405, 3.98, 22.768], [5.961, 7.568, 19.023], [10.402, 0.483, 22.768], [5.15, 3.982, 22.794], [9.036, 7.36, 18.686], [5.107, 2.235, 20.836], [7.407, 10.028, 16.479], [8.469, 9.797, 18.508], [7.487, 8.01, 17.648], [6.974, 5.939, 17.248], [2.389, 2.227, 21.022], [0.959, 7.158, 15.381], [1.274, 7.48, 21.298], [9.11, 9.233, 22.4], [7.36, 5.929, 15.023], [7.633, 5.734, 21.021], [3.887, 3.96, 19.099], [0.636, 5.047, 14.408], [7.964, 7.483, 22.834], [6.519, 3.984, 21.318], [10.36, 9.233, 20.812], [1.868, 7.464, 13.641], [1.068, 0.192, 13.249], [6.399, 0.548, 19.149], [3.909, 8.922, 18.777], [0.837, 5.826, 17.023], [4.251, 2.959, 15.354], [8.56, 0.023, 13.616], [0.725, 3.05, 16.954], [9.835, 0.707, 12.123], [5.092, 7.904, 11.923], [10.591, 6.796, 11.889], [6.309, 1.796, 17.131], [5.432, 4.086, 16.95], [1.553, 3.886, 12.576], [2.684, 0.162, 15.42]]}, "run_times": ["melt and quench of 2 cells with the learned potential PET-MAD, 64 runs (156 atoms): 2,606 to 5,207 s each on 4 vCPUs (AMD EPYC, Intel Xeon).", "r²SCAN relaxation, 128 runs (156 atoms): 310 to 4,120 s each on 16 vCPUs (AMD EPYC, Intel Xeon).", "HSE06 single point, 4 runs (156 atoms): 414 to 1,351 s each on 16 vCPUs (AMD EPYC)."]}